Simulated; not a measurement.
{"material": "amorphous SiO₂/largely crystalline HfO₂ with an oxide layer of 50% Ca and 50% Sr", "family": "dipole layers between amorphous silica and largely crystalline hafnia", "design": {"dopant": "Sr", "codopant": "Ca", "share": 50}, "added_cations_1e14_per_cm2": {"Ca": 3.63, "Sr": 3.63}, "method": "Learned potentials made this structure. NEP89 quenched the two films, and PET-MAD relaxed them, and then, with every mass set to 25 u, melted the middle of the stack at 5000 K, held it at 3200 K for 4.5 ps, cooled it to 1400 K in 9 ps and then to 100 K, and relaxed it. r²SCAN at 500 eV (PAW, Γ point, dipole correction) then relaxed it for up to 12 steps, towards 0.12 eV/Å. Atoms tagged 0 stayed where the potentials put them, and those tagged 2 moved as one body. The undoped stacks' and crystalline oxides' values were calculated beforehand in the DFT code, with the same PAW files. A threshold shift is the vacuum step of a blank, which is the same stack with a layer of HfO₂, less this stack's.", "check_against_measurements": "This method missed its check: for six elements, differences between mean shifts were 0.32 V off, where 0.25 was allowed and predicting no change gives 0.44. That supports a large change's direction, and not its size. The other quantities are unchecked. No measured shift was compared for Ca. Measured with Sr alone, in other stacks: the most negative of five caps of unknown dose (Kirsch et al., Applied Physics Letters, 2008), whose shifts were 0.25 to 0.6 V in size (Sivasubramani et al., VLSI Symposium 2007).", "limits": "There is no silicon channel, gate metal or fixed charge, and the layer was put at the interface by hand. The potentials have no explicit long-range electrostatics. PET-MAD's energies favour large dipoles more than r²SCAN's do, so it probably exaggerates differences between layers. The slab's free faces can set its gap. The melt's height is fixed by an assumed volume for each oxide, which the added thickness mostly repeats.", "note": "This is one small glass. Its step scatters from glass to glass by 0.6 to 1.2 V, depending on the layer, so only the mean of many is a prediction. A state's shares are as the DFT code divides it among the atoms, and another division would give other shares.", "zero_of_the_shifts": "The blank only adds HfO₂ to HfO₂, which should shift nothing, yet its vacuum step lies 0.26 ± 0.05 V from that of the stack with no layer, for an unknown cause. So the zero of these shifts is unsure by about that much, and those from the blank were mostly more negative than the measured ones.", "threshold_shift_of_all_cells_V": {"mean": -1.178, "standard_error": 0.075, "cells": 127, "mean_from_the_stack_with_no_layer": -0.917}, "r2SCAN": {"vacuum_step_hafnia_less_silica_eV": -0.673, "slab_gap_eV": 3.775, "highest_filled_state_shares": {"O": 0.94, "Si": 0.04, "Hf": 0.0, "Ca": 0.0, "Sr": 0.02}, "lowest_empty_state_shares": {"O": 0.62, "Si": 0.12, "Hf": 0.06, "Ca": 0.09, "Sr": 0.11}, "threshold_shift_V": -0.954, "largest_force_left_eV_per_angstrom": 3.264, "dopants": {"Ca": {"effective_coordination_number": 4.95, "oxygen_bond_angstrom": 2.315, "share_of_its_oxygens_on_Si": 0.29, "share_of_its_oxygens_on_Hf": 0.76}, "Sr": {"effective_coordination_number": 4.43, "oxygen_bond_angstrom": 2.489, "share_of_its_oxygens_on_Si": 0.67, "share_of_its_oxygens_on_Hf": 0.44}}, "Si_O_Si_bridges": 43, "oxygens_on_one_Si": 10, "O_O_bonds": 0}, "structure_from_the_learned_potentials": {"cell_angstrom": [10.5, 10.5, 29.0], "elements": "O O O Si O Si Si Si O O O O O O Si O Si Si O O O O O O Si O Si O O Si Si Si O Si O O O Si Si O O O O O O O O Si O O O Si O Si O O O O O O Si O Si O Si O Si O Si O Si O O O O O O O Hf O O O O O O Hf Hf Hf O Hf O Hf O O Hf O O O O O O O O O O Hf O O Hf O O O O Hf O Hf Hf O O O O Hf O Hf O O Hf O O O Hf Hf O O Hf Hf Hf Hf O Hf Hf O O Hf Ca Sr O Sr O O O O O Sr Sr Ca Ca O Ca O", "tags": "1010001111111110011110001100010101011111001110111010111000000010011100001121121121221222111112221212112112221122111122222121122111112122222122211111111111111111", "positions_angstrom": [[7.493, 7.611, 11.688], [4.009, 0.845, 5.866], [10.191, 3.181, 10.624], [4.506, 9.771, 5.981], [3.148, 3.468, 6.333], [2.521, 4.906, 6.929], [2.656, 4.953, 9.746], [9.952, 4.619, 9.873], [3.948, 2.047, 13.374], [7.426, 5.258, 13.01], [7.018, 1.591, 14.344], [10.261, 6.948, 12.76], [3.494, 6.092, 10.525], [0.109, 9.528, 12.539], [3.195, 1.182, 12.221], [4.399, 2.02, 8.226], [7.486, 9.611, 6.172], [4.348, 2.394, 9.856], [1.642, 1.641, 12.003], [1.02, 5.182, 9.824], [7.959, 10.094, 12.077], [7.993, 0.663, 6.031], [10.472, 0.589, 6.415], [8.596, 8.468, 5.758], [7.597, 9.0, 10.899], [6.027, 5.78, 10.868], [9.773, 7.464, 6.314], [3.448, 8.718, 5.269], [9.188, 4.302, 8.443], [0.308, 2.538, 11.985], [3.411, 1.947, 6.928], [7.508, 5.964, 11.577], [0.634, 7.739, 5.424], [0.29, 3.45, 14.702], [2.069, 1.305, 7.586], [3.409, 10.143, 12.794], [2.226, 7.89, 12.555], [9.37, 10.487, 12.862], [3.718, 8.532, 12.545], [5.745, 2.797, 10.523], [2.666, 6.396, 6.221], [0.243, 10.16, 8.811], [8.818, 8.927, 9.883], [3.111, 3.47, 10.188], [9.276, 2.842, 14.893], [9.349, 5.873, 6.241], [6.358, 9.658, 10.016], [0.664, 8.014, 12.057], [0.678, 8.039, 10.407], [8.902, 1.745, 8.309], [3.821, 1.101, 10.728], [9.834, 4.478, 6.954], [4.541, 8.197, 11.176], [8.407, 1.492, 15.136], [8.8, 5.463, 10.676], [1.863, 9.152, 7.11], [10.144, 7.732, 7.89], [6.03, 9.548, 5.399], [9.42, 3.087, 6.149], [0.948, 4.583, 7.103], [9.185, 1.55, 6.709], [3.348, 5.159, 8.287], [4.929, 6.852, 10.326], [7.209, 9.273, 7.735], [2.166, 7.961, 5.995], [9.179, 0.141, 14.469], [10.265, 8.672, 9.225], [0.11, 4.83, 15.554], [1.078, 0.036, 7.471], [4.611, 9.432, 7.578], [5.838, 8.989, 8.533], [5.655, 7.423, 8.921], [0.408, 4.218, 20.094], [5.037, 3.895, 15.085], [1.591, 4.261, 23.678], [5.496, 2.512, 18.18], [0.393, 3.717, 13.081], [4.03, 0.752, 23.728], [9.574, 0.684, 18.25], [1.416, 2.369, 15.084], [1.626, 2.515, 21.722], [9.583, 1.482, 12.262], [1.59, 0.761, 23.675], [6.843, 7.756, 23.679], [0.405, 0.781, 20.074], [5.468, 4.255, 22.205], [0.219, 4.258, 22.203], [8.136, 6.004, 23.303], [5.655, 4.278, 20.121], [6.875, 2.51, 19.662], [5.81, 9.693, 17.874], [1.636, 5.774, 19.679], [0.425, 5.892, 18.096], [4.033, 4.254, 23.729], [5.467, 0.754, 22.206], [9.28, 0.757, 23.731], [2.914, 1.013, 19.556], [1.628, 9.506, 21.721], [8.508, 9.371, 18.021], [9.283, 4.256, 23.728], [0.507, 9.732, 17.985], [0.798, 7.789, 19.892], [9.599, 2.509, 21.913], [3.884, 0.886, 16.224], [5.776, 7.763, 19.953], [8.134, 9.504, 23.304], [9.604, 9.509, 21.915], [4.351, 2.504, 21.915], [7.045, 9.408, 19.515], [2.945, 4.167, 19.934], [6.878, 6.007, 21.72], [9.602, 6.007, 21.909], [2.985, 5.992, 18.163], [1.672, 6.169, 16.431], [8.348, 6.326, 17.598], [3.375, 2.894, 15.529], [8.133, 2.506, 23.306], [4.352, 9.503, 21.913], [6.879, 9.501, 21.722], [6.842, 4.258, 23.675], [1.592, 7.755, 23.672], [4.445, 0.643, 18.212], [1.628, 6.003, 21.716], [9.693, 7.713, 18.166], [8.347, 7.629, 19.801], [4.353, 6.004, 21.912], [0.216, 0.76, 22.205], [5.656, 0.651, 20.06], [2.662, 4.848, 15.311], [2.976, 3.1, 17.569], [1.727, 9.731, 19.598], [1.628, 2.582, 19.472], [9.284, 7.754, 23.725], [8.146, 0.908, 19.606], [0.219, 7.755, 22.2], [5.471, 7.753, 22.206], [2.883, 6.003, 23.301], [2.882, 2.506, 23.304], [4.032, 7.753, 23.729], [7.129, 5.995, 19.37], [2.884, 9.503, 23.303], [6.876, 2.504, 21.723], [6.839, 0.755, 23.675], [4.371, 4.304, 18.499], [4.426, 6.08, 14.798], [1.81, 9.582, 15.929], [8.02, 4.089, 19.236], [9.059, 6.476, 14.632], [0.192, 7.635, 16.212], [8.394, 1.339, 16.734], [0.234, 2.35, 18.02], [4.678, 8.119, 13.755], [5.677, 5.765, 17.938], [5.362, 10.403, 14.62], [7.853, 1.694, 10.178], [6.008, 3.3, 13.194], [9.484, 4.207, 17.582], [3.158, 9.401, 18.284], [4.528, 7.725, 17.931], [3.073, 7.526, 15.997]]}, "structure_after_r2SCAN": {"cell_angstrom": [10.5, 10.5, 29.0], "elements": "O O O Si O Si Si Si O O O O O O Si O Si Si O O O O O O Si O Si O O Si Si Si O Si O O O Si Si O O O O O O O O Si O O O Si O Si O O O O O O Si O Si O Si O Si O Si O Si O O O O O O O Hf O O O O O O Hf Hf Hf O Hf O Hf O O Hf O O O O O O O O O O Hf O O Hf O O O O Hf O Hf Hf O O O O Hf O Hf O O Hf O O O Hf Hf O O Hf Hf Hf Hf O Hf Hf O O Hf Ca Sr O Sr O O O O O Sr Sr Ca Ca O Ca O", "tags": "1010001111111110011110001100010101011111001110111010111000000010011100001121121121221222111112221212112112221122111122222121122111112122222122211111111111111111", "positions_angstrom": [[7.503, 7.342, 11.504], [4.009, 0.845, 5.866], [10.28, 2.911, 10.339], [4.506, 9.771, 5.981], [3.148, 3.468, 6.333], [2.521, 4.906, 6.929], [2.637, 4.939, 9.746], [9.985, 4.443, 9.858], [3.514, 2.123, 13.154], [7.212, 5.043, 12.827], [6.764, 1.518, 13.766], [10.401, 6.747, 12.643], [3.445, 6.117, 10.494], [0.043, 9.337, 12.714], [3.075, 1.012, 12.079], [4.399, 2.02, 8.226], [7.486, 9.611, 6.172], [4.286, 2.35, 9.832], [1.475, 1.241, 11.798], [1.005, 5.12, 9.849], [7.874, 9.75, 12.173], [7.993, 0.663, 6.031], [10.472, 0.589, 6.415], [8.596, 8.468, 5.758], [7.567, 8.815, 10.866], [5.971, 5.578, 10.607], [9.773, 7.464, 6.314], [3.448, 8.718, 5.269], [9.188, 4.302, 8.443], [0.221, 2.232, 11.729], [3.411, 1.947, 6.928], [7.403, 5.694, 11.388], [0.634, 7.739, 5.424], [-0.031, 3.378, 14.369], [2.069, 1.305, 7.586], [3.529, 10.08, 12.724], [2.293, 7.877, 12.524], [9.267, 10.316, 12.802], [3.806, 8.463, 12.664], [5.668, 2.726, 10.525], [2.666, 6.396, 6.221], [0.243, 10.16, 8.811], [8.82, 8.902, 9.885], [3.083, 3.449, 10.178], [8.934, 2.871, 14.637], [9.349, 5.873, 6.241], [6.357, 9.595, 10.025], [0.739, 7.914, 12.048], [0.711, 8.08, 10.406], [8.902, 1.745, 8.309], [3.727, 1.02, 10.6], [9.834, 4.478, 6.954], [4.7, 8.031, 11.343], [8.018, 1.539, 14.728], [8.792, 5.158, 10.714], [1.863, 9.152, 7.11], [10.144, 7.732, 7.89], [6.03, 9.548, 5.399], [9.42, 3.087, 6.149], [0.948, 4.583, 7.103], [9.185, 1.55, 6.709], [3.348, 5.159, 8.287], [4.918, 6.794, 10.304], [7.209, 9.273, 7.735], [2.166, 7.961, 5.995], [9.013, 0.222, 14.358], [10.276, 8.67, 9.227], [-0.105, 4.844, 15.04], [1.078, 0.036, 7.471], [4.611, 9.432, 7.578], [5.838, 8.989, 8.533], [5.655, 7.423, 8.921], [-0.565, 4.158, 19.652], [4.668, 3.84, 14.735], [0.576, 4.262, 23.225], [4.685, 2.575, 17.622], [0.186, 3.478, 12.756], [3.015, 0.753, 23.275], [8.668, 0.676, 17.84], [1.109, 2.362, 14.84], [0.611, 2.516, 21.268], [9.46, 1.208, 11.974], [0.575, 0.762, 23.221], [5.828, 7.757, 23.226], [-0.618, 0.729, 19.617], [4.452, 4.256, 21.752], [-0.796, 4.259, 21.749], [7.121, 6.005, 22.849], [4.656, 4.325, 19.602], [5.931, 2.579, 19.184], [4.896, 9.739, 17.518], [0.618, 5.76, 19.273], [-0.465, 5.851, 17.614], [3.018, 4.255, 23.276], [4.452, 0.754, 21.752], [8.265, 0.758, 23.277], [1.93, 0.844, 19.49], [0.613, 9.507, 21.267], [7.56, 9.37, 17.496], [8.268, 4.257, 23.275], [-0.434, 9.721, 17.525], [-0.289, 7.777, 19.455], [8.584, 2.51, 21.459], [3.456, 0.762, 15.802], [4.81, 7.78, 19.519], [7.119, 9.505, 22.851], [8.589, 9.51, 21.462], [3.336, 2.505, 21.462], [6.128, 9.406, 19.08], [1.932, 4.174, 19.357], [5.862, 6.008, 21.266], [8.587, 6.008, 21.456], [2.084, 6.247, 17.993], [1.045, 6.193, 16.179], [7.476, 6.327, 17.072], [3.104, 2.662, 15.222], [7.118, 2.507, 22.852], [3.337, 9.504, 21.459], [5.864, 9.502, 21.268], [5.827, 4.259, 23.222], [0.577, 7.756, 23.219], [3.396, 0.765, 17.977], [0.613, 6.004, 21.263], [8.788, 7.714, 17.693], [7.36, 7.628, 19.281], [3.338, 6.005, 21.459], [-0.799, 0.761, 21.752], [4.667, 0.754, 19.619], [2.582, 4.61, 16.167], [2.206, 2.413, 17.514], [0.736, 9.693, 19.168], [0.723, 2.512, 19.061], [8.269, 7.755, 23.272], [7.147, 0.914, 19.104], [-0.796, 7.756, 21.747], [4.456, 7.754, 21.752], [1.868, 6.004, 22.848], [1.867, 2.507, 22.85], [3.017, 7.754, 23.276], [6.153, 5.992, 18.876], [1.869, 9.504, 22.85], [5.861, 2.506, 21.269], [5.824, 0.756, 23.222], [3.323, 4.287, 17.931], [4.257, 5.968, 15.058], [1.1, 9.608, 15.498], [7.092, 4.135, 18.748], [8.684, 6.492, 14.155], [-0.52, 7.646, 15.864], [7.533, 1.371, 16.254], [-0.673, 2.323, 17.569], [4.684, 8.067, 13.942], [4.753, 5.809, 17.401], [5.504, 10.232, 15.11], [7.673, 1.502, 10.091], [5.649, 3.262, 12.875], [8.614, 4.198, 17.108], [2.193, 9.516, 17.814], [3.602, 7.841, 17.577], [2.359, 7.488, 15.582]]}, "run_times": ["melt and quench of 2 cells with the learned potential PET-MAD, 64 runs (160 atoms): 1,929 to 5,325 s each on 4 vCPUs (AMD EPYC, Intel Xeon).", "r²SCAN relaxation, 127 runs (160 atoms): 106 to 887 s each on 16 vCPUs (AMD EPYC, Intel Xeon).", "HSE06 single point, 4 runs (160 atoms): 398 to 723 s each on 16 vCPUs (AMD EPYC, Intel Xeon)."]}